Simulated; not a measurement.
{"formula": "LaAuSn", "space_group": "P6_3mc", "property": "optical response and colour of a metal", "method": {"name": "r²SCAN", "program": "dft", "known_error": "In our tests on 21 metals, its reflectance near 633 nm missed the measured one by 4 percentage points in the median, but by 19 to 28 in copper, TiN and AuAl₂, and in an earlier test by 38 in VN."}, "notes": ["The spectrum is that of independent particles, without local fields or spin–orbit coupling. The free electrons' damping isn't calculated, but taken as 0.1 eV. The transitions between bands are smeared by 0.1 eV, and their lifetimes, which would smooth peaks and dips, are left out.", "A reflectance is a flat surface's at normal incidence, and the colour is that of its mirror reflection in daylight. They and ε are means over polarisations. The film is free-standing and has that mean ε, and the sunlight is AM1.5G. The sphere is far smaller than the wavelength, and a value for a range is a mean over photon energy. The dip is the lowest clear local minimum from 390 to 750 nm, and its place is only rough.", "r²SCAN puts the filled d bands of Au too high, so any transitions from them begin too low, in a true metal by some tenths of an eV. r²SCAN misplaces the f levels of La, so the transitions from or to them are unreliable."], "caution": "Some of these results are doubtful; see the notes after them.", "structure": {"cell": {"a": 4.759, "c": 8.074}, "sites": [["La", "2a", 0, 0, 0], ["Au", "2b", "1/3", "2/3", 0.2035], ["Sn", "2b", "1/3", "2/3", 0.7753]], "relaxed_in": "r²SCAN", "starting_structure": "a calculated one from the Materials Project"}, "values": {"unscreened_plasma_energy_of_free_electrons_eV": null, "polarisation_of_plasmon_and_onset": "none, as they are those of the mean ε", "lowest_plasmon_eV": null, "interband_onset_eV": null, "reflectance_percent": {"450 nm": 51, "550 nm": 52, "633 nm": 63, "650 nm": 64}, "permittivity_at_633_nm": {"ε1": -7.8, "ε2": 23}, "dip_in_reflectance": {"wavelength_nm": 510, "reflectance_percent": 47}, "interband_ε2": {"0.5 eV": 15, "0.75 eV": 9.9, "1 eV": 12, "1.25 eV": 25, "1.5 eV": 41, "2 eV": 21, "3 eV": 12, "5 eV": 9.5}, "plasmonic_quality_−ε1/ε2_at_633_nm": 0.33, "colour_CIELAB": {"L*": 79, "a*": 8, "b*": 4, "C*": 9}, "sunlight_absorbed_by_an_opaque_piece_percent": 45, "daylight_through_a_10_nm_film_percent": 27, "width_of_hyperbolic_range_eV": 0.0, "absorption_of_a_small_sphere_in_water_um2_per_um3": {"400 to 700 nm": 16, "700 to 1350 nm": 2.1}, "mean_interband_ε2_from_800_to_2500_nm": 20}, "ground_state": {"method": "r²SCAN", "program": "dft", "energy_above_hull_meV_per_atom": 0, "magnetic_order": "none"}, "notes_on_the_results": {"notes": ["In this method it is a semimetal, whose few free carriers depend on how the Fermi level is smeared. Their plasma energy comes out about 0.9 eV (1.1 across c and 0.6 along c), which is too rough to count as a value, and the plasmon gets none either.", "Up to 8 eV, the mean ε₂ of the transitions between bands has local peaks of 50 at 1.6 eV, 11 at 3.8 eV and 10 at 4.9 eV. It is already over 1 at 0.3 eV, the lowest energy that is looked at, so no onset is given.", "At 633 nm, by axis, ε is −1.4 + 24i across c and −21 + 23i along c. Depending on the polarisation, it reflects 57% across c and 75% along c, a contrast of 18 points.", "Between 0.5 and 5 eV, a small sphere of it in water absorbs with its most prominent peak at 4.40 eV, where its cross-section for each volume is 56 μm² per μm³ and ε is −1.6 + 5.6i for the polarisation that absorbs most. The sphere's plasmon needs ε₁ near −3.5 and a small ε₂.", "From 2.14 eV to 2.77 eV, ε₁ is negative for one polarisation and positive for another, and that is the widest of several such stretches. But to count as hyperbolic it has to be larger in size than ε₂ in both, and no such range is 0.05 eV wide. Within that stretch it comes nearest at 2.41 eV, where ε is 4.1 + 17i across c and −2.6 + 10i along c.", "The remaining notes are on the crystal's structure and ground state.", "The ground state's bands, in r²SCAN, touch or overlap only slightly, and that functional can close a real gap.", "Spin–orbit coupling takes the ground state's density of states at the Fermi level from 0.11 to 0.08 per eV per atom."]}, "run_times": {"this_property": ["r²SCAN single point with independent-particle optics (6 atoms, 486 k-points, 68 empty bands): 37 min on 4 vCPUs (Intel Xeon)."]}}